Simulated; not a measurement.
{"formula": "Sr3Mn2RuO9", "space_group": "P-3m1", "property": "magnetocrystalline anisotropy and orbital moments", "method": {"name": "r²SCAN with spin–orbit coupling, by second variation with a local stand-in for r²SCAN's exchange–correlation kernel in the spins' response", "program": "dft", "known_error": "On 20 ferromagnetic metals in our tests, given their measured structures and orders, it had the measured easy direction for 15 and the anisotropy constant within a factor of two for 10, but another order can reverse its sign."}, "notes": ["The finest k-mesh has 2,304 points, with 103 empty bands and a smearing of 0.1 eV.", "An element's sites are numbered as they come in the structure.", "The remaining notes are on the crystal's structure and ground state.", "r²SCAN+U can choose the wrong magnetic order, or give one to a crystal that really has none."], "caution": "The crystal's structure or ground state is in some doubt; see the notes after the results.", "values": {"anisotropy_constant_MJ_per_m3": null}, "structure": {"cell": {"a": 5.481, "c": 6.716}, "sites": [["Sr", "1a", 0, 0, 0], ["Sr", "2d", "1/3", "2/3", 0.3273], ["Mn", "2d", "1/3", "2/3", 0.8386], ["Ru", "1b", 0, 0, 0.5], ["O", "3e", 0.5, 0, 0], ["O", "6i", 0.1668, 0.8332, 0.6668]], "relaxed_in": "r²SCAN+U (U = 1.7 eV on Mn)", "starting_structure": "a calculated one from the Alexandria database"}, "ground_state": {"method": "r²SCAN+U", "program": "dft", "energy_above_hull_meV_per_atom": 11, "magnetic_order": "ferrimagnetic"}, "notes_on_the_results": {"notes": ["None of the figures below is given as a value, since it is an oxide or a halide that comes out as a metal, which is often false and then spoils the anisotropy.", "Spin–orbit coupling is added to the collinear state by second variation. In r²SCAN the spin moments within atomic spheres are Mn 2.88, Ru −1.40, O2 −0.11 μB. This calculation leaves out the U, so its moments and gap differ from the ground state's. The net spin moment gives μ₀M = 0.27 T. The magnetic atoms are taken to be those of Mn and Ru.", "The spins come out lying in the plane at right angles to c. Along c they cost 0.056 meV per magnetic atom more, so K = −0.154 MJ/m³, to within about 0.002 from the k-points and their smearing.", "Orbital moments within atomic spheres, in second variation, with the spins along c and then along a, and positive where parallel to the atom's spin: Mn −0.012 and −0.012; Ru −0.015 and −0.016; O2 0.003 and 0.003 μB.", "In the calculated order, spins are parallel out to 3.84 Å, and opposed in all of the Mn–Ru pairs at 3.90 Å and in all at 5.45 Å. The real crystal's pattern can be another.", "The remaining notes are on the crystal's structure and ground state.", "The Mn ions lie on a symmetry axis and, by a rough count from the net moment, may have their d level partly filled, and no run started from a Jahn–Teller distortion that alternates from ion to ion. So r²SCAN+U could have missed a gap that needs such a distortion, or an order of the orbitals or charges.", "The crystal comes out as a metal with its U, which suits insulators: a U favours moments, and an order of charges or orbitals that would open a gap can be missed.", "The ground state leaves out spin–orbit coupling, which is strong on Ru, and can change or remove the moments, and with them the order and any gap."]}, "run_times": {"this_property": ["r²SCAN single point with force-theorem magnetic anisotropy, 2 runs (15 atoms, 288 k-points, spin-polarised): 40 s and 1.7 min (2,304-point k-mesh for the non-self-consistent bands) on 16 vCPUs (AMD EPYC).", "pymatgen, Ewald sums of magnetic dipoles: 2 s on 4 vCPUs (AMD EPYC).", "Together these used 38 vCPU-minutes."]}}